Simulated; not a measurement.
{"formula": "FrNiVF6", "space_group": "Imma", "property": "altermagnetism and spin splitting", "method": {"name": "r²SCAN+U (U = 2.4 eV on Ni and 1 eV on V)", "program": "dft", "known_error": "Its classing of a given order agreed with a second analysis for all 137 antiferromagnets in our tests, and r²SCAN overstated the largest splitting by 40% in the one metal that we set against photoemission (Yang et al., arXiv:2405.12575)."}, "notes": ["These values belong to the calculated collinear order, which may well not be the real one, and another order would have others.", "The remaining notes are on the crystal's structure and ground state.", "Nearly all the compounds of Fr from which the hull is built are copies of like elements' compounds, so a missing competing phase is likelier than usual.", "In our tests on five chlorides and bromides, the gap in r²SCAN with a U was up to 1.5 eV too narrow. We have tested no fluoride, whose gap may be several eV too narrow.", "r²SCAN+U can choose the wrong magnetic order, or give one to a crystal that really has none."], "structure": {"cell": {"a": 7.305, "b": 7.461, "c": 10.383}, "sites": [["Fr", "4e", 0, 0.25, 0.6205], ["Ni", "4c", 0.25, 0.25, 0.25], ["V", "4a", 0, 0, 0], ["F", "4e", 0, 0.25, 0.3214], ["F", "4e", 0, 0.25, 0.9324], ["F", "16j", 0.1873, 0.0545, 0.1229]], "relaxed_in": "r²SCAN+U (U = 2.4 eV on Ni and 1 eV on V)", "starting_structure": "a guess, made by putting other elements into another crystal's structure, with its cell estimated from like compounds, by learned potentials and a fit to DFT's volumes"}, "values": {"is_altermagnet": true, "largest_spin_moment_within_a_sphere_μB": 1.74, "wave_type": "d", "mean_splitting_in_the_top_1_eV_of_filled_states_eV": 0.013, "mean_splitting_in_the_bottom_1_eV_of_empty_states_eV": 0.007, "largest_splitting_in_those_filled_states_eV": 0.05, "is_clearly_below_other_sorts_of_order": false, "best_other_order_less_best_altermagnet_meV_per_magnetic_atom": 0.2}, "ground_state": {"method": "r²SCAN+U", "program": "dft", "energy_above_hull_meV_per_atom": 0, "magnetic_order": "antiferromagnetic"}, "notes_on_the_results": {"notes": ["In the calculated order, spins are opposed in all of the Ni–Ni pairs at 3.65 Å and in half of the Ni–V pairs at 3.68 Å. The real crystal's pattern can be another.", "It is an altermagnet, of d-wave type. No translation or inversion takes one spin's atoms to the other's, but a twofold rotation does. So the two spins' bands are split, with a sign that changes across two surfaces through Γ. Of the orders that were searched, the best that isn't an altermagnet lies within 0.5 meV per Ni or V atom of it, which is too close to rank. That compares the best order of each sort on the structure and k-points of the search's rougher runs, and so leaves out what each gains by relaxing. The two oppose about the same shares of the near pairs of spins, so a list of orders by those shares may show them as one. An order that alternates from cell to cell is no altermagnet. For each of the 5 distinct ways to double the cell, the one that is most like this order was also run, with no atom moved from this order's own relaxed structure. The lowest of those, which alternates across the (001) planes, lies within 0.5 meV per Ni or V atom of it, which is too close to rank. The energy that is given for the best other order counts the lowest of the doubled cells too.", "The splittings leave out spin–orbit coupling, and are between each band and the same band of the other spin at its k-point. A mean splitting is over a mesh of 251 k-points that is skewed to keep off the planes where symmetry allows no splitting. The largest splitting found in the top 1 eV of the filled states is 0.050 eV, between −0.06 and −0.01 eV from the valence top, at the zone-boundary point k = (0.5, 0, 0.5). Bands are paired in order of energy, which understates a splitting where they cross. Here k is in the reciprocal axes of the conventional cell."]}, "run_times": {"this_property": ["r²SCAN+U single point with band energies (18 atoms, 5×5×5 k-mesh, bands at 125 k-points, spin-polarised): 1.7 min on 16 vCPUs (Intel Xeon).", "r²SCAN+U single point, 6 runs (spin-polarised): from 62 s (18 atoms, 4×4×4 k-mesh) to 2.6 min (36 atoms, 32 k-points) on 16 vCPUs (Intel Xeon), summing to 11 min.", "Together these used 3.4 vCPU-hours."]}}